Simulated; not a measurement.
{"formula": "ZrCuGeAs", "space_group": "P4/nmm", "property": "phonon spectrum", "method": {"name": "harmonic phonons by finite displacements in r²SCAN", "program": "The DFT code for the forces and phonopy 4.13 for the interpolation, with our own scripts for the force constants and sums", "known_error": "In our tests on crystals that r²SCAN makes metals without moments, the entropy at 298 K was typically 2% from the measured one and at worst 13% too low (13 crystals), the highest optical frequency at Γ, without any longitudinal shift, typically 4% and at worst 14% (14), and the zone's boundary wasn't tested."}, "notes": ["The force constants are from frozen waves at 10 distinct wavevectors, on a superlattice that is at least 14 Å across.", "The electrons are smeared by 0.15 eV, which weakens any anomaly that comes from the Fermi surface.", "The sums over the modes are given whether or not the crystal survives to each temperature, and leave out anharmonicity, thermal expansion and the electrons' part.", "The k-points can move a metal's low modes far: in our tests a denser mesh raised one by half in one metal, and made a large imaginary one real in another.", "An instability that the Fermi surface causes between the calculated wavevectors could be missed, as could a weak one to a uniform strain.", "The Debye temperature is that of a Debye spectrum with the same mean frequency, and can lie far from the usual one, which rests on the sound waves.", "The dispersion's lines are in the reciprocal axes of the conventional cell, and run from Γ up to the wave that doubles the primitive cell. A point with * is interpolated, which is least sure for the lowest branches, and can make a real mode imaginary."], "values": {"has_imaginary_modes": false, "highest_frequency_cm-1": 238, "optical_frequencies_at_gamma_cm-1": [88, 88, 93, 93, 128, 128, 129, 134, 167, 167, 170, 174, 197, 197, 198, 212, 218, 218, 229, 229, 234], "frequencies_at_zone_boundary_cm-1": {"Z": [46, 46, 57, 57, 79, 85, 115, 115, 118, 118, 129, 167, 167, 175, 192, 194, 196, 196, 202, 221, 221, 227, 227, 238], "X": [96, 96, 119, 119, 128, 128, 135, 135, 151, 151, 183, 183, 187, 187, 189, 189, 198, 198, 203, 203, 225, 225, 232, 232], "A": [96, 96, 110, 110, 111, 111, 123, 123, 140, 140, 163, 163, 168, 168, 179, 179, 215, 215, 232, 232, 234, 234, 236, 236], "M": [96, 96, 110, 110, 110, 110, 124, 124, 148, 148, 155, 155, 169, 169, 179, 179, 214, 214, 232, 232, 235, 235, 236, 236], "R": [97, 97, 119, 119, 126, 126, 131, 131, 151, 151, 188, 188, 192, 192, 193, 193, 193, 193, 208, 208, 216, 216, 232, 232]}, "dispersion_cm-1": {"(ζ, 0, 0)": {"ζ = 0": [0, 0, 0, 88, 88, 93, 93, 128, 128, 129, 134, 167, 167, 170, 173, 197, 197, 198, 212, 218, 218, 229, 229, 234], "ζ = 1/8*": [35, 39, 61, 93, 94, 99, 100, 126, 136, 139, 140, 164, 165, 172, 175, 199, 199, 203, 209, 215, 222, 227, 227, 234], "ζ = 1/4*": [69, 74, 91, 104, 111, 116, 123, 124, 146, 155, 155, 157, 170, 174, 183, 199, 199, 207, 208, 209, 224, 225, 228, 235], "ζ = 3/8*": [90, 96, 100, 114, 123, 128, 134, 138, 151, 151, 165, 174, 177, 188, 192, 192, 195, 196, 212, 215, 217, 222, 233, 234], "ζ = 1/2": [96, 96, 119, 119, 128, 128, 135, 135, 151, 151, 183, 183, 187, 187, 189, 189, 198, 198, 203, 203, 225, 225, 232, 232]}, "(ζ, ζ, 0)": {"ζ = 0": [0, 0, 0, 88, 88, 93, 93, 128, 128, 129, 134, 167, 167, 170, 173, 197, 197, 198, 212, 218, 218, 229, 229, 234], "ζ = 1/8*": [49, 50, 82, 93, 103, 105, 105, 122, 138, 145, 151, 159, 166, 175, 176, 198, 203, 203, 207, 218, 219, 224, 230, 233], "ζ = 1/4": [79, 90, 101, 106, 114, 116, 121, 143, 144, 145, 161, 176, 178, 178, 187, 197, 200, 209, 210, 214, 219, 222, 229, 230], "ζ = 3/8*": [93, 107, 108, 111, 113, 118, 124, 138, 140, 148, 151, 165, 165, 179, 179, 198, 207, 211, 226, 229, 229, 232, 232, 234], "ζ = 1/2": [96, 96, 110, 110, 110, 110, 124, 124, 148, 148, 155, 155, 169, 169, 179, 179, 214, 214, 232, 232, 235, 235, 236, 236]}, "(0, 0, ζ)": {"ζ = 0": [0, 0, 0, 88, 88, 93, 93, 128, 128, 129, 134, 167, 167, 170, 173, 197, 197, 198, 212, 218, 218, 229, 229, 234], "ζ = 1/8*": [13, 13, 21, 82, 82, 98, 98, 127, 127, 128, 129, 167, 167, 173, 174, 197, 197, 198, 211, 219, 219, 228, 228, 235], "ζ = 1/4*": [26, 26, 42, 73, 73, 105, 105, 116, 125, 125, 129, 167, 167, 174, 180, 196, 196, 199, 207, 220, 220, 228, 228, 236], "ζ = 3/8*": [39, 39, 62, 64, 64, 100, 111, 111, 121, 121, 129, 167, 167, 175, 187, 196, 196, 198, 203, 220, 220, 227, 227, 238], "ζ = 1/2": [46, 46, 57, 57, 79, 85, 115, 115, 118, 118, 129, 167, 167, 175, 192, 194, 196, 196, 202, 221, 221, 227, 227, 238]}}, "density_of_states": {"bin_width_cm-1": 20, "percent_of_modes": [0, 0, 1, 2, 7, 12, 12, 11, 11, 13, 14, 17]}, "mean_frequency_cm-1": 165, "mean_frequency_by_element_cm-1": {"Zr": 172, "Cu": 134, "Ge": 174, "As": 181}, "debye_temperature_of_the_mean_frequency_K": 317, "widest_gap_cm-1": 0, "zero_point_energy_meV_per_atom": 30.7, "vibrational_free_energy_meV_per_atom": {"50 K": 30, "100 K": 27, "200 K": 10, "298 K": -19, "600 K": -150, "1000 K": -384}, "vibrational_entropy_J_per_K_mol_atoms": {"50 K": 2.4, "100 K": 10.0, "200 K": 23.4, "298 K": 32.6, "600 K": 49.5, "1000 K": 62.1}, "isochoric_heat_capacity_J_per_K_mol_atoms": {"50 K": 6.2, "100 K": 15.9, "200 K": 22.0, "298 K": 23.6, "600 K": 24.6, "1000 K": 24.8}, "isochoric_specific_heat_at_298_K_J_per_g_K": 0.312, "mean_on_site_force_constant_N_per_m": {"Zr": 169, "Cu": 74, "Ge": 137, "As": 156}, "rms_displacement_along_one_axis_at_298_K_Å": {"Zr": 0.064, "Cu": 0.093, "Ge": 0.069, "As": 0.069}, "rms_displacement_along_one_axis_at_0_K_Å": {"Zr": 0.034, "Cu": 0.047, "Ge": 0.038, "As": 0.038}, "rms_displacement_by_axis_at_298_K_Å": {"Zr": {"c": 0.064, "perpendicular to c": 0.063}, "Cu": {"c": 0.091, "perpendicular to c": 0.094}, "Ge": {"c": 0.07, "perpendicular to c": 0.069}, "As": {"c": 0.077, "perpendicular to c": 0.065}}}, "structure": {"origin_choice": 2, "cell": {"a": 3.711, "c": 9.67}, "sites": [["Zr", "2c", 0.25, 0.25, 0.2733], ["Cu", "2a", 0.75, 0.25, 0], ["Ge", "2b", 0.75, 0.25, 0.5], ["As", "2c", 0.25, 0.25, 0.8263]], "relaxed_in": "r²SCAN", "starting_structure": "a calculated one from the Materials Project"}, "ground_state": {"method": "r²SCAN", "program": "dft", "energy_above_hull_meV_per_atom": 2, "magnetic_order": "none"}, "notes_on_the_results": {"notes": ["The zone's boundary is listed only where a wave doubles the cell. The softest mode there has 41% of its kinetic energy on Ge, 39% on Zr and 18% on As, and moves the atoms mostly perpendicular to c. Ge moves furthest.", "The spectrum has no gap wider than 6 cm⁻¹."]}, "run_times": {"this_property": ["r²SCAN single point (8 atoms, 1,024 k-points): 21 s on 4 vCPUs (AMD EPYC).", "r²SCAN single point, 45 runs: from 25 s (8 atoms, 1,024 k-points) to 2.8 min (32 atoms, 256 k-points) on 16 vCPUs, summing to 80 min.", "phonopy, phonon spectrum and thermal properties from given force constants (8 atoms): 3 s on 4 vCPUs (Intel Xeon).", "phonopy, phonon density of states from given force constants (8 atoms): 4 s on 4 vCPUs (Intel Xeon).", "phonopy, phonon dispersion from given force constants (8 atoms): 2 s on 4 vCPUs (Intel Xeon).", "Together these used 21 vCPU-hours."]}}